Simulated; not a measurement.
{"formula": "CuOsBr6", "space_group": "C2/m", "property": "relaxed structure and formation energy", "method": {"name": "r²SCAN+U+rVV10 (U = 3 eV on Cu)", "program": "dft", "known_error": "On oxides, oxysalts and halides of mono- and divalent Cu in our tests, each left out of the fit of its elements' energies, it missed measured formation enthalpies by 0.02 eV per atom on average. Its competing phases and elements may have used any of our builds. Put on one zero, their energies agreed within 0.13 meV per atom in nine of ten, but about one magnetic run in fifty ended in another state."}, "notes": ["The values with spin–orbit coupling rest on a further run, with no atom moved and the spins started along c. All the others leave it out.", "The hull is built from a list of measured and predicted phases of these elements, in the same method. Most of those were relaxed by a learned potential and then loosely by DFT, which in a few left the potential's cell as it was.", "The energies of the metals with a U, and of O₂, F₂ and Cl₂, each have a shift that is fitted to measured formation enthalpies.", "A label such as Br1 counts that element's sites, in the structure's order.", "The formation energy is relative to Cu's fitted energy, hcp Os and solid Br₂.", "Our list of phases has no other structure of this formula, so none was compared.", "Its gap is called direct or indirect in the zone of the magnetic cell, which is 4 times as large as the crystal's primitive cell and folds its bands.", "The magnetic orders were compared without spin–orbit coupling, which is strong on Os, and can change which is lowest.", "r²SCAN+U+rVV10 can choose the wrong magnetic order, or give one to a crystal that really has none."], "caution": "Some of these results are doubtful; see the notes after them.", "structure": {"cell": {"a": 6.59, "b": 10.792, "c": 7.227, "beta": 123}, "sites": [["Cu", "2a", 0, 0, 0], ["Os", "2c", 0, 0, 0.5], ["Br", "4i", 0.4386, 0, 0.7189], ["Br", "8j", 0.0028, 0.1557, 0.2432]], "relaxed_in": "r²SCAN+U+rVV10 (U = 3 eV on Cu)", "before_relaxation": {"source": "a calculated one from the Alexandria database", "space_group": "C2/m", "cell": {"a": 7.665, "b": 11.621, "c": 7.294, "beta": 117.91}, "sites": [["Cu", "2a", 0, 0, 0], ["Os", "2c", 0, 0, 0.5], ["Br", "4i", 0.3601, 0, 0.6798], ["Br", "8j", 0.0023, 0.1459, 0.2441]]}}, "values": {"formation_energy_eV_per_atom": -0.287, "energy_above_hull_meV_per_atom": 19, "band_gap_eV": 0.42, "gap_is_direct": false, "least_direct_gap_eV": 0.46, "density_g_per_cm3": 5.65, "volume_Å3_per_atom": 26.94, "magnetic_order": "antiferromagnetic", "kind_of_order_is_decided_in_this_method": true, "net_moment_μB_per_formula_unit": 0.0, "formation_energy_with_spin_orbit_eV_per_atom": -0.291, "band_gap_with_spin_orbit_eV": 0.4, "dimensions_of_bonding": 1, "is_polar": false, "nearest_neighbours_Å": {"Cu–Br": 2.42, "Os–Br": 2.42}, "neighbours": {"Cu": "6 Br (4 at 2.42 and 2 at 3.10 Å) [CuBr₆ octahedron, uneven bonds]", "Os": "6 Br (2 at 2.42 and 4 at 2.51 Å) [OsBr₆ octahedron, angles 84 to 96°]", "Br1": "1 Os at 2.42 Å and 1 Cu at 3.10 Å (Os–Br–Cu 180°)", "Br2": "1 Cu at 2.42 Å and 1 Os at 2.51 Å (Cu–Br–Os 94°)"}, "shortest_distances_of_other_pairs_Å": {"Cu–Os": 3.61}, "lowest_mixture_of_other_formulas": [{"formula": "OsBr4", "space_group": "Cmmm", "share_of_atoms": 0.625, "formation_energy_eV_per_atom": -0.218, "structure_is_by_analogy": true}, {"formula": "CuBr2", "space_group": "C2/m", "share_of_atoms": 0.375, "formation_energy_eV_per_atom": -0.451, "structure_is_from": "the Materials Project"}], "energy_above_that_mixture_meV_per_atom": 19}, "notes_on_the_results": {"notes": ["DFT reaches this structure both by itself and after a learned potential has taken the relaxation's first steps. No distortion of lower symmetry was looked for, except any that an order of spins or orbitals brings, so the crystal may be unstable against one.", "The crystal's relaxation moved far from the starting structure.", "Through its 6 Br, Cu shares edges with 2 Os, and corners with 2 Os. Through its 6 Br, Os shares edges with 2 Cu, and corners with 2 Cu.", "The strongest bonds, judged by their lengths, form chains, and the shortest contact between those is Cu–Br at 3.10 Å.", "Occupations of the d shells' natural orbitals, out of 1 for each spin, with U = 3 eV on Cu: Cu, majority 1.00 × 3, 0.99 × 2 and minority 1.00 × 3, 0.99, 0.58.", "The electrons with a U may settle in several states, and this is the lowest that a search found in this cell.", "The crystal has moments on Os, which has no U, and in our tests on such compounds the gap in r²SCAN+U+rVV10 was typically a third of HSE06's."]}, "run_times": {"relaxation_and_ground_state": ["The learned potential PET-MAD, first guess at the structure, which DFT may not use (8 atoms): 11 s on 4 vCPUs (AMD EPYC).", "r²SCAN+U+rVV10 single point, 5 runs (8 atoms): from 13 s (135 k-points, light settings) to 18 s (36 k-points, spin-polarised) on 4 vCPUs (Intel Xeon), summing to 75 s.", "r²SCAN+U+rVV10 single point, 25 runs (spin-polarised, light settings): from 5 s (8 atoms, 96 k-points) to 41 s (32 atoms, 40 k-points) on 16 vCPUs, summing to 5.9 min.", "r²SCAN+U+rVV10 search for the lowest filling of the orbitals, 3 runs (spin-polarised, light settings): from 38 s (8 atoms, 18 k-points) to 55 s (32 atoms, 4 k-points) on 4 vCPUs (Intel Xeon), summing to 2.4 min.", "r²SCAN+U+rVV10 relaxation, 6 runs (spin-polarised): from 13 s (8 atoms, 64 k-points, 2 steps) to 74 s (32 atoms, 48 k-points, 5 steps) on 16 vCPUs (Intel Xeon), summing to 3.7 min.", "r²SCAN+U+rVV10 single point with band energies, 4 runs (32 atoms, spin-polarised): from 27 s (16 k-points, bands at 15 k-points) to 3.9 min (48 k-points, bands at 39 k-points) on 16 vCPUs (Intel Xeon), summing to 7.1 min.", "r²SCAN+U+rVV10+SOC single point with band energies (32 atoms, 16 k-points, bands at 15 k-points): 1.7 min on 16 vCPUs (Intel Xeon).", "Together these used 5.2 vCPU-hours."]}}